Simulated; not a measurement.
{"material": "amorphous BYO₃ on GaN", "family": "amorphous insulators on GaN and silicon carbide", "design": {"channel": "GaN", "host": "Y", "guest": "B", "share": 0.5, "nitrogen": 0}, "what": "one cell of amorphous BYO₃", "formula": "Y22B22O66", "method": "Quenched from the melt with the learned potential PET-MAD, which also gave the vibrations, and relaxed with its cell in r²SCAN (our DFT code). The gap with vibrations is from one snapshot, so its difference from the gap at rest is noisy. A gap is at Γ. It passes over one filled level for every 20 anions, and up to as many empty ones that are spread over fewer than ten atoms. The optical permittivity is from r²SCAN in VASP.", "check_against_measurements": {"summary": "Barriers for holes were compared with 18 photoemission values from three groups, mostly of simple oxides on GaN. A change of insulator within one group's values was 0.63 eV off, against 1.03 eV for predicting no change, but among the metal oxides alone it was hardly better than predicting no change. Barriers for electrons failed the same check (1.6 eV off, no better than no change), and oxynitrides, the interface's own dipole and the other properties are unchecked.", "properties": {"barrier for holes": {"bar": "missed, with an error in a change of 0.63 eV, where 0.5 was allowed and predicting no change gives 1.03", "least_change_taken_as_resolved": "0.65 eV"}}, "failed": {"barrier for electrons": "an error in a change of 1.63 eV, against a bar of 0.50 and 1.60 for predicting no change"}}, "known_limit": "Against 12 measured cases on GaN and SiC, ten of this method's conduction edges were within about 0.8 eV, as often high as low. MgO's was about 3 eV too low, and that of an oxide of Al and Ti 1.5 eV too high. So a change in the barrier for electrons between insulators was no better than predicting none.", "caveats": ["By our own rule, a cell is partly crystallised if its cations' strongest Bragg peak is over half a perfect crystal's. Glassy ones have 0.15 to 0.4 of it, and some lie between.", "The hybrid's gaps of these glasses can miss those of real films by about 2 eV either way. Silica's is 9.9 eV against a measured 8.9 (Afanas'ev and Stesmans, 2000), and MgO's barriers on GaN are 2.3 eV for holes and 0.1 for electrons, against a measured 1.2 and 2.8 (Supardan and colleagues, 2019)."], "quench_ps": 13.8, "partly_crystallised": false, "density_g_cm3": 3.702, "optical_permittivity_zz": 2.955, "gap_ev": {"r2scan": 4.915, "hse06": 6.048, "dielectric_dependent_pbe0": 7.663, "dielectric_dependent_pbe0_with_vibrations": 7.172}, "cations": {"B": {"anions_around": 3.0, "median_bond_angstrom": 1.369}, "Y": {"anions_around": 7.045, "median_bond_angstrom": 2.331}}, "largest_force_left_ev_angstrom": 0.066, "structure_from_learned_potential": {"lattice_angstrom": [[11.346, 0.0, 0.0], [0.0, 11.346, 0.0], [0.0, 0.0, 11.346]], "sites_fractional": [["O", 0.7209, 0.821, 0.7956], ["B", 0.9611, 0.3296, 0.9396], ["O", 0.825, 0.6573, 0.045], ["O", 0.927, 0.4408, 0.9742], ["B", 0.769, 0.9255, 0.8364], ["O", 0.758, 0.1691, 0.4494], ["B", 0.986, 0.5624, 0.2879], ["O", 0.0334, 0.4354, 0.5663], ["O", 0.2719, 0.9717, 0.9581], ["Y", 0.1963, 0.8024, 0.2121], ["O", 0.6713, 0.1483, 0.0676], ["Y", 0.5383, 0.7728, 0.8072], ["O", 0.4875, 0.8704, 0.6455], ["Y", 0.3265, 0.2855, 0.7279], ["O", 0.3904, 0.2813, 0.5418], ["O", 0.5302, 0.3643, 0.4156], ["O", 0.1702, 0.001, 0.1805], ["Y", 0.2841, 0.8911, 0.5904], ["B", 0.351, 0.6079, 0.0758], ["O", 0.2565, 0.6964, 0.3694], ["O", 0.9311, 0.3403, 0.4015], ["B", 0.815, 0.2401, 0.5291], ["B", 0.0209, 0.9242, 0.4305], ["O", 0.379, 0.8677, 0.3993], ["Y", 0.5953, 0.9655, 0.094], ["O", 0.264, 0.4594, 0.6815], ["O", 0.09, 0.6392, 0.8624], ["O", 0.0182, 0.0345, 0.9371], ["B", 0.6905, 0.2256, 0.1573], ["Y", 0.2161, 0.5443, 0.5041], ["O", 0.7477, 0.3452, 0.5516], ["O", 0.9412, 0.2892, 0.8289], ["Y", 0.9788, 0.1097, 0.7468], ["O", 0.6748, 0.8632, 0.5475], ["O", 0.1202, 0.454, 0.1436], ["Y", 0.8634, 0.0917, 0.056], ["O", 0.7592, 0.7596, 0.3365], ["Y", 0.1735, 0.1295, 0.0209], ["O", 0.0204, 0.919, 0.299], ["B", 0.4773, 0.5374, 0.8862], ["O", 0.1266, 0.9211, 0.4792], ["B", 0.5739, 0.9234, 0.5795], ["Y", 0.8439, 0.8076, 0.6306], ["O", 0.8509, 0.6647, 0.5057], ["O", 0.1891, 0.263, 0.1739], ["O", 0.6375, 0.4814, 0.1818], ["O", 0.713, 0.3919, 0.8222], ["Y", 0.8724, 0.8053, 0.1836], ["B", 0.0647, 0.0168, 0.2323], ["O", 0.3119, 0.401, 0.0763], ["O", 0.9119, 0.5925, 0.7503], ["O", 0.6409, 0.6406, 0.9495], ["O", 0.8327, 0.9869, 0.7541], ["B", 0.9939, 0.6678, 0.7871], ["Y", 0.5786, 0.2264, 0.5571], ["O", 0.2425, 0.6613, 0.0801], ["O", 0.04, 0.8017, 0.065], ["O", 0.4452, 0.2437, 0.0898], ["O", 0.7546, 0.9602, 0.951], ["O", 0.3209, 0.8132, 0.8344], ["O", 0.1627, 0.1795, 0.7643], ["O", 0.3315, 0.4236, 0.3929], ["Y", 0.9954, 0.3132, 0.2126], ["B", 0.9997, 0.4232, 0.4544], ["O", 0.5532, 0.9478, 0.2945], ["O", 0.8998, 0.2151, 0.608], ["B", 0.3634, 0.2938, 0.0244], ["Y", 0.1084, 0.8663, 0.8949], ["B", 0.4128, 0.3603, 0.4535], ["O", 0.8019, 0.2832, 0.1535], ["O", 0.6199, 0.2509, 0.2483], ["O", 0.6995, 0.5715, 0.3949], ["O", 0.4789, 0.5875, 0.7774], ["O", 0.2493, 0.7015, 0.6159], ["O", 0.5688, 0.0378, 0.5387], ["B", 0.207, 0.374, 0.1329], ["Y", 0.8756, 0.4133, 0.6922], ["B", 0.213, 0.0767, 0.7234], ["Y", 0.4672, 0.3873, 0.2185], ["O", 0.3222, 0.0764, 0.6771], ["O", 0.9914, 0.7855, 0.7588], ["O", 0.6686, 0.7795, 0.1066], ["Y", 0.273, 0.6188, 0.7821], ["O", 0.9116, 0.9288, 0.4808], ["O", 0.3996, 0.8554, 0.1922], ["O", 0.3897, 0.5868, 0.9569], ["O", 0.4651, 0.6755, 0.4037], ["O", 0.4766, 0.908, 0.9386], ["B", 0.7107, 0.6994, 0.0258], ["B", 0.7729, 0.6653, 0.4178], ["B", 0.3581, 0.9014, 0.9131], ["Y", 0.7347, 0.4707, 0.0109], ["O", 0.7838, 0.9765, 0.1973], ["O", 0.8995, 0.4985, 0.2346], ["O", 0.1421, 0.9773, 0.722], ["O", 0.5355, 0.3018, 0.7405], ["O", 0.995, 0.1113, 0.2112], ["O", 0.5307, 0.4301, 0.9116], ["B", 0.3672, 0.7372, 0.3911], ["B", 0.5958, 0.3712, 0.8164], ["O", 0.0519, 0.5112, 0.3796], ["O", 0.4255, 0.5853, 0.1651], ["B", 0.4441, 0.8966, 0.2948], ["Y", 0.7269, 0.9796, 0.3947], ["Y", 0.7358, 0.3913, 0.3406], ["Y", 0.0345, 0.6004, 0.0493], ["O", 0.0189, 0.6696, 0.2465], ["Y", 0.5854, 0.6613, 0.2594], ["O", 0.0063, 0.2532, 0.021], ["O", 0.308, 0.2541, 0.9271]]}, "structure_after_r2scan": {"lattice_angstrom": [[11.204, -0.045, 0.102], [-0.045, 11.449, 0.08], [0.102, 0.08, 11.364]], "sites_fractional": [["O", 0.7199, 0.8248, 0.7959], ["B", 0.963, 0.3299, 0.9381], ["O", 0.8264, 0.6549, 0.0458], ["O", 0.9287, 0.4389, 0.9746], ["B", 0.7674, 0.9284, 0.8368], ["O", 0.7588, 0.1706, 0.4499], ["B", 0.9869, 0.5592, 0.2871], ["O", 0.0336, 0.4322, 0.5643], ["O", 0.2703, 0.9728, 0.9506], ["Y", 0.1951, 0.8032, 0.2111], ["O", 0.6665, 0.1413, 0.0777], ["Y", 0.5374, 0.7718, 0.8065], ["O", 0.4849, 0.8709, 0.6461], ["Y", 0.3243, 0.2894, 0.7304], ["O", 0.3888, 0.2841, 0.5453], ["O", 0.5314, 0.3677, 0.418], ["O", 0.1711, 0.0013, 0.1738], ["Y", 0.2832, 0.8912, 0.5912], ["B", 0.3529, 0.6111, 0.0763], ["O", 0.2539, 0.6962, 0.3684], ["O", 0.9337, 0.3364, 0.401], ["B", 0.8167, 0.2401, 0.529], ["B", 0.0225, 0.9249, 0.4274], ["O", 0.3802, 0.8636, 0.4001], ["Y", 0.591, 0.9589, 0.0933], ["O", 0.2613, 0.4613, 0.6831], ["O", 0.0894, 0.6419, 0.8639], ["O", 0.0143, 0.0329, 0.9371], ["B", 0.6861, 0.2223, 0.1616], ["Y", 0.2145, 0.5454, 0.5052], ["O", 0.7481, 0.3434, 0.5523], ["O", 0.9463, 0.2928, 0.8263], ["Y", 0.9794, 0.113, 0.7481], ["O", 0.6748, 0.868, 0.5474], ["O", 0.1202, 0.452, 0.1405], ["Y", 0.8607, 0.0908, 0.0568], ["O", 0.7593, 0.7581, 0.3391], ["Y", 0.1743, 0.1305, 0.0134], ["O", 0.0209, 0.9179, 0.2965], ["B", 0.478, 0.5399, 0.8853], ["O", 0.1296, 0.9206, 0.474], ["B", 0.572, 0.926, 0.5792], ["Y", 0.8443, 0.814, 0.6294], ["O", 0.8493, 0.6682, 0.5112], ["O", 0.1914, 0.2627, 0.1672], ["O", 0.6386, 0.4806, 0.184], ["O", 0.7128, 0.3888, 0.8263], ["Y", 0.872, 0.8036, 0.1831], ["B", 0.065, 0.0166, 0.2281], ["O", 0.3154, 0.4049, 0.0722], ["O", 0.9137, 0.5876, 0.7528], ["O", 0.6438, 0.6395, 0.9474], ["O", 0.8331, 0.9902, 0.754], ["B", 0.9917, 0.6668, 0.789], ["Y", 0.5769, 0.2255, 0.5594], ["O", 0.243, 0.6628, 0.082], ["O", 0.0404, 0.8011, 0.066], ["O", 0.4539, 0.2535, 0.0868], ["O", 0.7502, 0.9621, 0.9506], ["O", 0.3182, 0.8134, 0.8315], ["O", 0.1676, 0.1729, 0.7786], ["O", 0.3298, 0.4231, 0.3944], ["Y", 0.995, 0.3098, 0.2092], ["B", 0.0014, 0.4197, 0.4523], ["O", 0.5545, 0.9503, 0.2948], ["O", 0.9004, 0.214, 0.6084], ["B", 0.3701, 0.3002, 0.0224], ["Y", 0.1042, 0.8661, 0.8935], ["B", 0.4124, 0.3626, 0.4559], ["O", 0.7992, 0.2808, 0.1518], ["O", 0.616, 0.2515, 0.2533], ["O", 0.7047, 0.5689, 0.3966], ["O", 0.4812, 0.5879, 0.775], ["O", 0.2461, 0.702, 0.6161], ["O", 0.5654, 0.039, 0.537], ["B", 0.2088, 0.3744, 0.1281], ["Y", 0.874, 0.4131, 0.6924], ["B", 0.2162, 0.0744, 0.727], ["Y", 0.4649, 0.3882, 0.221], ["O", 0.3247, 0.077, 0.676], ["O", 0.9851, 0.7838, 0.7618], ["O", 0.6673, 0.7741, 0.1074], ["Y", 0.2726, 0.6192, 0.7808], ["O", 0.9125, 0.9333, 0.4794], ["O", 0.401, 0.8602, 0.1922], ["O", 0.3931, 0.5946, 0.9565], ["O", 0.4627, 0.6722, 0.4064], ["O", 0.4751, 0.9037, 0.9373], ["B", 0.7112, 0.6963, 0.0258], ["B", 0.7744, 0.665, 0.4211], ["B", 0.3562, 0.9004, 0.9089], ["Y", 0.7355, 0.4699, 0.0119], ["O", 0.7851, 0.9717, 0.1962], ["O", 0.9015, 0.4945, 0.2336], ["O", 0.1401, 0.9784, 0.7195], ["O", 0.5342, 0.3035, 0.7422], ["O", 0.994, 0.1101, 0.2101], ["O", 0.5275, 0.4322, 0.9109], ["B", 0.3655, 0.7356, 0.3926], ["B", 0.5936, 0.3714, 0.8185], ["O", 0.053, 0.5098, 0.3785], ["O", 0.4267, 0.5865, 0.1654], ["B", 0.4451, 0.8975, 0.2957], ["Y", 0.7277, 0.9836, 0.3927], ["Y", 0.7351, 0.3898, 0.3413], ["Y", 0.035, 0.5999, 0.0507], ["O", 0.0177, 0.6674, 0.2461], ["Y", 0.588, 0.6562, 0.2633], ["O", 0.0068, 0.2514, 0.0181], ["O", 0.3135, 0.2579, 0.928]]}, "run_times": ["r²SCAN and HSE06 on the channel's crystal in our DFT code (4 atoms): 11 s on 16 vCPUs (Intel Xeon).", "melt, quench and vibrations of the glass with PET-MAD, 6 runs (110 atoms): 955 to 2,350 s each on 4 vCPUs (AMD EPYC, Intel Xeon).", "r²SCAN relaxation of the glass in our DFT code, 6 runs (110 atoms): 108 to 601 s each on 16 vCPUs (AMD EPYC, Intel Xeon).", "levels of the glass in our DFT code, once with HSE06 and twice with dielectric-dependent PBE0, 6 runs (110 atoms): 161 to 484 s each on 16 vCPUs (AMD EPYC, Intel Xeon).", "melt and quench of the insulator on the channel with PET-MAD, 10 runs (297 atoms): 706 to 1,628 s each on 16 vCPUs (AMD EPYC, Intel Xeon).", "r²SCAN relaxation of the stack in our DFT code, 10 runs (387 atoms): 352 to 535 s each on 16 vCPUs (AMD EPYC, Intel Xeon)."]}